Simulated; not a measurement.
{"series": "Core levels of the products of the adsorption of AlCl3 on the close-packed faces of bare metals", "what_changes": "the metal", "about": "These values are gathered from the members' own records, and the series may have further members that aren't given here. A pair of members is compared in the methods that have both. The methods disagree on it if two put it in opposite orders, each by more than any stated margin, and it's otherwise too close to tell if one is within that margin. Signs are counted likewise. A percentage is null where the mean size is within the margin. Agreement between methods doesn't show that they're right.", "quantities": [{"quantity": "Al 2p3/2 binding energy from the Fermi level, in eV", "methods_and_checks": ["Plane-wave PAW DFT in VASP 6.6.1, as the difference of total energies with and without a core hole, corrected on a surface for the hole's periodic images. Each functional takes the same structure, which r²SCAN+rVV10 in our DFT code relaxed, mostly from a learned potential's proposal. Each element's binding energies are tied to one measured line, so the functionals' agreement on their size shows little, and it's their changes between members that test them. The runs have a frozen core, and on our test molecules r²SCAN's 2p shifts of Al, Si, P and S were on average 6 to 7% larger than all-electron PySCF's, by up to 0.6 eV, and some metals' were off by as large a share or more. A small shift whose initial- and final-state parts nearly cancel can be off by a larger one. A member with unlike atoms of an element gives the sort that its note names. Unless the quantity names an element, that atom can be of another element from one member to the next, as the one that binds comes first. Outside metals each face has its own zero, its vacuum level, so a change of binding energy between faces includes that of their potentials, and spectra wouldn't show it as it stands. Members can differ in their site and coverage, and their own records have the known errors."], "members": [{"member": "bare Co(0001)", "note": "2p3/2 of Al in AlCl, bonded to Cl, and to 3 Co of the surface; its sort is unchecked against measurements", "r²SCAN": 73.07, "RPBE": 73.01, "PBEsol": 73.02}, {"member": "bare Mo(110)", "note": "2p3/2 of Al in AlCl, bonded to Cl, and to 4 Mo of the surface; its sort is unchecked against measurements", "r²SCAN": 72.49, "RPBE": 72.55, "PBEsol": 72.59}, {"member": "bare Ru(0001)", "note": "2p3/2 of Al in AlCl2, bonded to 2 Cl, and to 3 Ru of the surface; its sort is unchecked against measurements", "r²SCAN": 72.99, "RPBE": 72.99, "PBEsol": 72.97}, {"member": "bare Rh(111)", "note": "2p3/2 of Al in AlCl2, bonded to 2 Cl, and to 3 Rh of the surface; its sort is unchecked against measurements", "r²SCAN": 73.23, "RPBE": 73.21, "PBEsol": 73.15}, {"member": "bare Ta(110)", "note": "2p3/2 of Al, bonded to 4 Ta of the surface; its sort is unchecked against measurements", "r²SCAN": 71.65, "RPBE": 71.79, "PBEsol": 71.93}, {"member": "bare W(110)", "note": "2p3/2 of Al in AlCl, bonded to Cl, and to 4 W of the surface; its sort is unchecked against measurements", "r²SCAN": 72.45, "RPBE": 72.52, "PBEsol": 72.56}], "agreement": {"margin": 0.1, "all methods": {"on_each_member's_sign": {"agree": 6, "disagree": 0}, "on_each_pair's_order": {"agree": 13, "disagree": 0, "too_close_to_tell": 2}}, "RPBE against r²SCAN": {"on_each_member's_sign": {"agree": 6, "disagree": 0}, "on_each_pair's_order": {"agree": 13, "disagree": 0, "too_close_to_tell": 2}, "mean_difference": 0.0317, "mean_absolute_difference_as_percent_of_the_mean_size": 0.1, "mean_absolute_difference_in_changes_between_members_as_percent_of_their_mean_size": 13.0}, "PBEsol against r²SCAN": {"on_each_member's_sign": {"agree": 6, "disagree": 0}, "on_each_pair's_order": {"agree": 13, "disagree": 0, "too_close_to_tell": 2}, "mean_difference": 0.0567, "mean_absolute_difference_as_percent_of_the_mean_size": 0.1, "mean_absolute_difference_in_changes_between_members_as_percent_of_their_mean_size": 23.4}}}, {"quantity": "shift from free AlCl3's Al bonded to 3 Cl, in eV", "methods_and_checks": ["Plane-wave PAW DFT in VASP 6.6.1, as the difference of total energies with and without a core hole, corrected on a surface for the hole's periodic images. Each functional takes the same structure, which r²SCAN+rVV10 in our DFT code relaxed, mostly from a learned potential's proposal. Each element's binding energies are tied to one measured line, so the functionals' agreement on their size shows little, and it's their changes between members that test them. The runs have a frozen core, and on our test molecules r²SCAN's 2p shifts of Al, Si, P and S were on average 6 to 7% larger than all-electron PySCF's, by up to 0.6 eV, and some metals' were off by as large a share or more. A small shift whose initial- and final-state parts nearly cancel can be off by a larger one. A member with unlike atoms of an element gives the sort that its note names. Unless the quantity names an element, that atom can be of another element from one member to the next, as the one that binds comes first. Outside metals each face has its own zero, its vacuum level, so a change of binding energy between faces includes that of their potentials, and spectra wouldn't show it as it stands. Members can differ in their site and coverage, and their own records have the known errors."], "members": [{"member": "bare Co(0001)", "note": "2p3/2 of Al in AlCl, bonded to Cl, and to 3 Co of the surface; counted from free AlCl3's Al bonded to 3 Cl; its sort is unchecked against measurements", "r²SCAN": -4.56, "RPBE": -4.6, "PBEsol": -4.28}, {"member": "bare Mo(110)", "note": "2p3/2 of Al in AlCl, bonded to Cl, and to 4 Mo of the surface; counted from free AlCl3's Al bonded to 3 Cl; its sort is unchecked against measurements", "r²SCAN": -5.52, "RPBE": -5.39, "PBEsol": -5.08}, {"member": "bare Ru(0001)", "note": "2p3/2 of Al in AlCl2, bonded to 2 Cl, and to 3 Ru of the surface; counted from free AlCl3's Al bonded to 3 Cl; its sort is unchecked against measurements", "r²SCAN": -4.61, "RPBE": -4.53, "PBEsol": -4.27}, {"member": "bare Rh(111)", "note": "2p3/2 of Al in AlCl2, bonded to 2 Cl, and to 3 Rh of the surface; counted from free AlCl3's Al bonded to 3 Cl; its sort is unchecked against measurements", "r²SCAN": -4.28, "RPBE": -4.21, "PBEsol": -3.96}, {"member": "bare Ta(110)", "note": "2p3/2 of Al, bonded to 4 Ta of the surface; counted from free AlCl3's Al bonded to 3 Cl; its sort is unchecked against measurements", "r²SCAN": -6.1, "RPBE": -5.94, "PBEsol": -5.6}, {"member": "bare W(110)", "note": "2p3/2 of Al in AlCl, bonded to Cl, and to 4 W of the surface; counted from free AlCl3's Al bonded to 3 Cl; its sort is unchecked against measurements", "r²SCAN": -5.27, "RPBE": -5.19, "PBEsol": -4.93}], "agreement": {"margin": 0.1, "all methods": {"on_each_member's_sign": {"agree": 6, "disagree": 0}, "on_each_pair's_order": {"agree": 14, "disagree": 0, "too_close_to_tell": 1}}, "RPBE against r²SCAN": {"on_each_member's_sign": {"agree": 6, "disagree": 0}, "on_each_pair's_order": {"agree": 14, "disagree": 0, "too_close_to_tell": 1}, "mean_difference": 0.08, "mean_absolute_difference_as_percent_of_the_mean_size": 1.8, "mean_absolute_difference_in_changes_between_members_as_percent_of_their_mean_size": 9.3}, "PBEsol against r²SCAN": {"on_each_member's_sign": {"agree": 6, "disagree": 0}, "on_each_pair's_order": {"agree": 14, "disagree": 0, "too_close_to_tell": 1}, "mean_difference": 0.37, "mean_absolute_difference_as_percent_of_the_mean_size": 7.3, "mean_absolute_difference_in_changes_between_members_as_percent_of_their_mean_size": 11.6}}}, {"quantity": "Cl 2p3/2 binding energy from the Fermi level, in eV", "methods_and_checks": ["Plane-wave PAW DFT in VASP 6.6.1, as the difference of total energies with and without a core hole, corrected on a surface for the hole's periodic images. Each functional takes the same structure, which r²SCAN+rVV10 in our DFT code relaxed, mostly from a learned potential's proposal. Each element's binding energies are tied to one measured line, so the functionals' agreement on their size shows little, and it's their changes between members that test them. The runs have a frozen core, and on our test molecules r²SCAN's 2p shifts of Al, Si, P and S were on average 6 to 7% larger than all-electron PySCF's, by up to 0.6 eV, and some metals' were off by as large a share or more. A small shift whose initial- and final-state parts nearly cancel can be off by a larger one. A member with unlike atoms of an element gives the sort that its note names. Unless the quantity names an element, that atom can be of another element from one member to the next, as the one that binds comes first. Outside metals each face has its own zero, its vacuum level, so a change of binding energy between faces includes that of their potentials, and spectra wouldn't show it as it stands. Members can differ in their site and coverage, and their own records have the known errors."], "members": [{"member": "bare Co(0001)", "note": "2p3/2 of Cl, bonded to 3 Co of the surface; its sort is unchecked against measurements", "r²SCAN": 198.66, "RPBE": 198.67, "PBEsol": 198.7}, {"member": "bare Mo(110)", "note": "2p3/2 of Cl, bonded to 3 Mo of the surface; its sort is unchecked against measurements", "r²SCAN": 199.42, "RPBE": 199.46, "PBEsol": 199.51}, {"member": "bare Ru(0001)", "note": "2p3/2 of Cl, bonded to 3 Ru of the surface; its sort is unchecked against measurements", "r²SCAN": 198.8, "RPBE": 198.88, "PBEsol": 198.93}, {"member": "bare Rh(111)", "note": "2p3/2 of Cl, bonded to 3 Rh of the surface; its sort is unchecked against measurements", "r²SCAN": 198.74, "RPBE": 198.81, "PBEsol": 198.87}, {"member": "bare Ta(110)", "note": "2p3/2 of Cl, bonded to 3 Ta of the surface; the mean of 2 at 199.51 and 1 at 199.92 in r²SCAN; its sort is unchecked against measurements", "r²SCAN": 199.64, "RPBE": 199.67, "PBEsol": 199.69}, {"member": "bare W(110)", "note": "2p3/2 of Cl, bonded to 3 W of the surface; its sort is unchecked against measurements", "r²SCAN": 199.61, "RPBE": 199.66, "PBEsol": 199.7}], "agreement": {"margin": 0.1, "all methods": {"on_each_member's_sign": {"agree": 6, "disagree": 0}, "on_each_pair's_order": {"agree": 12, "disagree": 0, "too_close_to_tell": 3}}, "RPBE against r²SCAN": {"on_each_member's_sign": {"agree": 6, "disagree": 0}, "on_each_pair's_order": {"agree": 12, "disagree": 0, "too_close_to_tell": 3}, "mean_difference": 0.0467, "mean_absolute_difference_as_percent_of_the_mean_size": 0.0, "mean_absolute_difference_in_changes_between_members_as_percent_of_their_mean_size": 5.9}, "PBEsol against r²SCAN": {"on_each_member's_sign": {"agree": 6, "disagree": 0}, "on_each_pair's_order": {"agree": 12, "disagree": 0, "too_close_to_tell": 3}, "mean_difference": 0.0883, "mean_absolute_difference_as_percent_of_the_mean_size": 0.0, "mean_absolute_difference_in_changes_between_members_as_percent_of_their_mean_size": 8.5}}}, {"quantity": "shift from free AlCl3's Cl bonded to Al, in eV", "methods_and_checks": ["Plane-wave PAW DFT in VASP 6.6.1, as the difference of total energies with and without a core hole, corrected on a surface for the hole's periodic images. Each functional takes the same structure, which r²SCAN+rVV10 in our DFT code relaxed, mostly from a learned potential's proposal. Each element's binding energies are tied to one measured line, so the functionals' agreement on their size shows little, and it's their changes between members that test them. The runs have a frozen core, and on our test molecules r²SCAN's 2p shifts of Al, Si, P and S were on average 6 to 7% larger than all-electron PySCF's, by up to 0.6 eV, and some metals' were off by as large a share or more. A small shift whose initial- and final-state parts nearly cancel can be off by a larger one. A member with unlike atoms of an element gives the sort that its note names. Unless the quantity names an element, that atom can be of another element from one member to the next, as the one that binds comes first. Outside metals each face has its own zero, its vacuum level, so a change of binding energy between faces includes that of their potentials, and spectra wouldn't show it as it stands. Members can differ in their site and coverage, and their own records have the known errors."], "members": [{"member": "bare Co(0001)", "note": "2p3/2 of Cl, bonded to 3 Co of the surface; counted from free AlCl3's Cl bonded to Al; its sort is unchecked against measurements", "r²SCAN": -2.76, "RPBE": -2.89, "PBEsol": -2.64}, {"member": "bare Mo(110)", "note": "2p3/2 of Cl, bonded to 3 Mo of the surface; counted from free AlCl3's Cl bonded to Al; its sort is unchecked against measurements", "r²SCAN": -2.38, "RPBE": -2.44, "PBEsol": -2.2}, {"member": "bare Ru(0001)", "note": "2p3/2 of Cl, bonded to 3 Ru of the surface; counted from free AlCl3's Cl bonded to Al; its sort is unchecked against measurements", "r²SCAN": -2.58, "RPBE": -2.6, "PBEsol": -2.34}, {"member": "bare Rh(111)", "note": "2p3/2 of Cl, bonded to 3 Rh of the surface; counted from free AlCl3's Cl bonded to Al; its sort is unchecked against measurements", "r²SCAN": -2.56, "RPBE": -2.56, "PBEsol": -2.28}, {"member": "bare Ta(110)", "note": "2p3/2 of Cl, bonded to 3 Ta of the surface; the mean of 2 at -2.03 and 1 at -1.62 in r²SCAN; counted from free AlCl3's Cl bonded to Al; its sort is unchecked against measurements", "r²SCAN": -1.9, "RPBE": -2.01, "PBEsol": -1.87}, {"member": "bare W(110)", "note": "2p3/2 of Cl, bonded to 3 W of the surface; counted from free AlCl3's Cl bonded to Al; its sort is unchecked against measurements", "r²SCAN": -1.91, "RPBE": -1.99, "PBEsol": -1.83}], "agreement": {"margin": 0.1, "all methods": {"on_each_member's_sign": {"agree": 6, "disagree": 0}, "on_each_pair's_order": {"agree": 12, "disagree": 0, "too_close_to_tell": 3}}, "RPBE against r²SCAN": {"on_each_member's_sign": {"agree": 6, "disagree": 0}, "on_each_pair's_order": {"agree": 13, "disagree": 0, "too_close_to_tell": 2}, "mean_difference": -0.0667, "mean_absolute_difference_as_percent_of_the_mean_size": 2.8, "mean_absolute_difference_in_changes_between_members_as_percent_of_their_mean_size": 14.5}, "PBEsol against r²SCAN": {"on_each_member's_sign": {"agree": 6, "disagree": 0}, "on_each_pair's_order": {"agree": 12, "disagree": 0, "too_close_to_tell": 3}, "mean_difference": 0.155, "mean_absolute_difference_as_percent_of_the_mean_size": 6.6, "mean_absolute_difference_in_changes_between_members_as_percent_of_their_mean_size": 27.6}}}, {"quantity": "shift from the substrate's own line, of a surface atom that the species has changed, in eV", "methods_and_checks": ["Plane-wave PAW DFT in VASP 6.6.1, as the difference of total energies with and without a core hole, corrected on a surface for the hole's periodic images. Each functional takes the same structure, which r²SCAN+rVV10 in our DFT code relaxed, mostly from a learned potential's proposal. Each element's binding energies are tied to one measured line, so the functionals' agreement on their size shows little, and it's their changes between members that test them. The runs have a frozen core, and on our test molecules r²SCAN's 2p shifts of Al, Si, P and S were on average 6 to 7% larger than all-electron PySCF's, by up to 0.6 eV, and some metals' were off by as large a share or more. A small shift whose initial- and final-state parts nearly cancel can be off by a larger one. A member with unlike atoms of an element gives the sort that its note names. Unless the quantity names an element, that atom can be of another element from one member to the next, as the one that binds comes first. Outside metals each face has its own zero, its vacuum level, so a change of binding energy between faces includes that of their potentials, and spectra wouldn't show it as it stands. Members can differ in their site and coverage, and their own records have the known errors."], "members": [{"member": "bare Co(0001)", "note": "2p3/2 of surface Co bonded to 9 Co, and to Cl of the species; its own record has a doubt; its sort is unchecked against measurements", "r²SCAN": -0.09, "RPBE": -0.17, "PBEsol": -0.18}, {"member": "bare Mo(110)", "note": "3d5/2 of surface Mo bonded to 10 Mo, and to Cl of the species; its sort is unchecked against measurements", "r²SCAN": -0.15, "RPBE": -0.17, "PBEsol": -0.16}, {"member": "bare Ru(0001)", "note": "3d5/2 of surface Ru bonded to 9 Ru, and to Cl of the species; its sort is unchecked against measurements", "r²SCAN": -0.26, "RPBE": -0.25, "PBEsol": -0.22}, {"member": "bare Rh(111)", "note": "3d5/2 of surface Rh bonded to 9 Rh, and to Al of the species; its sort is unchecked against measurements", "r²SCAN": -0.3, "RPBE": -0.32, "PBEsol": -0.34}, {"member": "bare Ta(110)", "note": "4f7/2 of surface Ta bonded to 10 Ta, and to Cl of the species; its sort is unchecked against measurements", "r²SCAN": 0.47, "RPBE": 0.43, "PBEsol": 0.43}, {"member": "bare W(110)", "note": "4f7/2 of surface W bonded to 10 W, and to Cl of the species; its sort is unchecked against measurements", "r²SCAN": -0.15, "RPBE": -0.14, "PBEsol": -0.13}], "agreement": {"margin": 0.1, "all methods": {"on_each_member's_sign": {"agree": 5, "disagree": 0, "too_close_to_tell": 1}, "on_each_pair's_order": {"agree": 8, "disagree": 0, "too_close_to_tell": 7}}, "RPBE against r²SCAN": {"on_each_member's_sign": {"agree": 5, "disagree": 0, "too_close_to_tell": 1}, "on_each_pair's_order": {"agree": 9, "disagree": 0, "too_close_to_tell": 6}, "mean_difference": -0.0233, "mean_absolute_difference_as_percent_of_the_mean_size": 12.7, "mean_absolute_difference_in_changes_between_members_as_percent_of_their_mean_size": 13.8}, "PBEsol against r²SCAN": {"on_each_member's_sign": {"agree": 5, "disagree": 0, "too_close_to_tell": 1}, "on_each_pair's_order": {"agree": 8, "disagree": 0, "too_close_to_tell": 7}, "mean_difference": -0.02, "mean_absolute_difference_as_percent_of_the_mean_size": 16.9, "mean_absolute_difference_in_changes_between_members_as_percent_of_their_mean_size": 19.7}}}]}